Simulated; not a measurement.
{"formula": "Ca4PdAu2", "space_group": "R-3m", "property": "optical response and colour of a metal", "method": {"name": "r²SCAN", "program": "dft", "known_error": "In our tests on 21 metals, its reflectance near 633 nm missed the measured one by 4 percentage points in the median, but by 19 to 28 in copper, TiN and AuAl₂, and in an earlier test by 38 in VN."}, "notes": ["The spectrum is that of independent particles, without local fields or spin–orbit coupling. The free electrons' damping isn't calculated, but taken as 0.1 eV. The transitions between bands are smeared by 0.1 eV, and their lifetimes, which would smooth peaks and dips, are left out.", "A reflectance is a flat surface's at normal incidence, and the colour is that of its mirror reflection in daylight. They and ε are means over polarisations. The film is free-standing and has that mean ε, and the sunlight is AM1.5G. The sphere is far smaller than the wavelength, and a value for a range is a mean over photon energy. The dip is the lowest clear local minimum from 390 to 750 nm, and its place is only rough.", "r²SCAN puts the filled d bands of Au too high, so any transitions from them begin too low, in a true metal by some tenths of an eV.", "The lowest plasmon is taken as the first energy at which ε₁ rises through zero with an ε₂ under 2, or under 5 if that zero is sharp. The strongest peak of energy loss can lie far higher."], "structure": {"cell": {"a": 5.033, "c": 24.916}, "sites": [["Ca", "6c", 0, 0, 0.1238], ["Ca", "6c", 0, 0, 0.3734], ["Pd", "3a", 0, 0, 0], ["Au", "6c", 0, 0, 0.2496]], "relaxed_in": "r²SCAN", "starting_structure": "a calculated one from the Alexandria database"}, "values": {"unscreened_plasma_energy_of_free_electrons_eV": 3.5, "polarisation_of_plasmon_and_onset": "none, as they are those of the mean ε", "lowest_plasmon_eV": 4.02, "interband_onset_eV": null, "width_of_clear_window_above_plasmon_eV": 0.0, "reflectance_percent": {"450 nm": 48, "550 nm": 57, "633 nm": 56, "650 nm": 59}, "permittivity_at_633_nm": {"ε1": -5.4, "ε2": 8.4}, "dip_in_reflectance": {"wavelength_nm": 430, "reflectance_percent": 47}, "interband_ε2": {"0.5 eV": 65, "0.75 eV": 74, "1 eV": 43, "1.25 eV": 21, "1.5 eV": 11, "2 eV": 8.6, "3 eV": 5.5, "5 eV": 4.6}, "plasmonic_quality_−ε1/ε2_at_633_nm": 0.64, "colour_CIELAB": {"L*": 80, "a*": -4, "b*": 7, "C*": 8}, "sunlight_absorbed_by_an_opaque_piece_percent": 34, "daylight_through_a_10_nm_film_percent": 44, "width_of_hyperbolic_range_eV": 0.0, "absorption_of_a_small_sphere_in_water_um2_per_um3": {"400 to 700 nm": 39, "700 to 1350 nm": 5.4}, "mean_interband_ε2_from_800_to_2500_nm": 42}, "ground_state": {"method": "r²SCAN", "program": "dft", "energy_above_hull_meV_per_atom": 44, "magnetic_order": "none"}, "notes_on_the_results": {"notes": ["The mean ε₁ first rises through zero at 0.56 eV, but with an ε₂ of 71 that is too damped to count as a plasmon. The lowest zero that is sharp, or has little loss, is the plasmon at 4.02 eV. By axis, the lowest plasmons are: 4.04 eV (a zero at 0.59 eV is too damped) across c and 3.99 eV (a zero at 0.48 eV is too damped) along c.", "Up to 8 eV, the mean ε₂ of the transitions between bands has local peaks of 73 at 0.7 eV, 5.4 at 5.2 eV and 6.5 at 6.1 eV. It is already over 1 at 0.3 eV, the lowest energy that is looked at, so no onset is given. It is over 1 at the plasmon, so no clear window, in which it would stay under 1, opens there.", "At 633 nm, depending on the polarisation, it reflects 55% across c and 60% along c, a contrast of 5 points.", "Between 0.5 and 5 eV, a small sphere of it in water absorbs with its most prominent peak at 3.36 eV, where its cross-section for each volume is 105 μm² per μm³ and ε is −2.5 + 2.9i for the polarisation that absorbs most. The sphere's plasmon needs ε₁ near −3.5 and a small ε₂.", "From 0.48 eV to 0.59 eV, ε₁ is negative for one polarisation and positive for another. But to count as hyperbolic it has to be larger in size than ε₂ in both, and no such range is 0.05 eV wide. Within that stretch it comes nearest at 0.54 eV, where ε is −3.4 + 71i across c and 3.3 + 75i along c."]}, "run_times": {"this_property": ["r²SCAN single point with independent-particle optics (7 atoms, 392 k-points, 126 bands, k·p interpolation between the k-points): 88 s on 4 vCPUs (AMD EPYC)."]}}